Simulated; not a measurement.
{"formula": "Rb2PbPuBr8", "space_group": "P2/m", "property": "orbital make-up of the electronic states", "method": {"name": "r²SCAN+U (U = 1 eV on Pu), with Löwdin's projections of the states", "program": "dft", "known_error": "We haven't tested it with a U on an f shell, and without a U another choice of orbitals often changes a share by 10 to 60% of itself, and typically moves a centre by 0.1 eV, or by 0.3 for an early metal's d and 0.7 for a metal's p."}, "notes": ["The DFT code projects the states on free atoms' orbitals, made orthogonal by Löwdin's method, and our own script averages over energy, so counts and shares are approximate.", "A shell's centre is the mean energy of the middle 80% of its filled states, over all its element's atoms, and its marks are the means around their 10% and 90% points. Its count includes its share of the bonds, so a formally empty shell has one too.", "Energies are from the valence-band top, and states are counted down to −12 eV, or −17 for Rb 4p, Pb 6s, Pb 6p, Pu 6d and Br 4p. A shell may have gaps between its marks, so its centre is a mean and needn't be a level. Weight in a distant band can pull a mark far out, and the centre too.", "The U lowers the filled states of the shell that it acts on and raises the empty ones, so these figures depend on its size.", "In reality the 5f states of Pu are much changed by spin–orbit coupling and by correlation, which are left out, so their figures are only a rough guide.", "The shares of the highest filled and the lowest empty state are means over any states that are degenerate with them. Those within 0.3 eV can differ, since a flatter band nearby can outweigh that state.", "The rest of the states lies in shells that aren't named, such as most elements' outer s, or in no orbital, as between the atoms. Most metals' empty p shells aren't projected on, so their neighbours' counts and shares take in part of that weight.", "The d shell of Pu is wide enough to take in part of the neighbours' states, so its weight in the filled states can be too high.", "These states are calculated without spin–orbit coupling, which would split Br 4p, Pb 6p and Rb 4p.", "The remaining notes are on the crystal's structure and ground state.", "Without spin–orbit coupling, the gap in r²SCAN+U of a compound of Pb, Bi or Po can be far wider than the real one, as it is in PbTe and Bi₂Te₃.", "r²SCAN+U can choose the wrong magnetic order, or give one to a crystal that really has none."], "caution": "The crystal's structure or ground state is in some doubt; see the notes after the results.", "structure": {"cell": {"a": 6.848, "b": 9.041, "c": 8.023, "beta": 90.28}, "sites": [["Rb", "2i", 0, 0.2487, 0], ["Pb", "1g", 0.5, 0, 0.5], ["Pu", "1h", 0.5, 0.5, 0.5], ["Br", "2m", 0.2745, 0, 0.1914], ["Br", "2n", 0.2921, 0.5, 0.2067], ["Br", "4o", 0.257, 0.2761, 0.6193]], "relaxed_in": "r²SCAN+U (U = 1 eV on Pu)", "starting_structure": "a calculated one from the Alexandria database"}, "values": {"filled_shells": {"Rb 4p": {"electrons_per_atom": 6.0, "centre_eV": -9.59, "lower_mark_eV": -9.7, "upper_mark_eV": -9.5}, "Pb 6s": {"electrons_per_atom": 2.0, "centre_eV": -6.51, "lower_mark_eV": -7.5, "upper_mark_eV": -0.9}, "Pb 6p": {"electrons_per_atom": 1.3, "centre_eV": null, "lower_mark_eV": null, "upper_mark_eV": -1.5}, "Pu 6d": {"electrons_per_atom": 2.2, "centre_eV": null, "lower_mark_eV": null, "upper_mark_eV": -2.0}, "Pu 5f": {"electrons_per_atom": 4.9, "centre_eV": -2.43, "lower_mark_eV": -3.0, "upper_mark_eV": -1.1}, "Br 4p": {"electrons_per_atom": 5.4, "centre_eV": -1.58, "lower_mark_eV": -2.9, "upper_mark_eV": -0.4}}, "shares_within_0.3_eV_of_the_valence_band_top_percent": {"Br 4p": 88, "Pb 6s": 7, "Pu 5f": 1, "Pu 6d": 1, "the rest": 2}, "shares_within_0.3_eV_of_the_conduction_band_bottom_percent": {"Pu 5f": 80, "Br 4p": 18, "the rest": 1}, "shares_of_the_highest_filled_state_percent": {"Br 4p": 83, "Pb 6s": 12, "Pu 5f": 4, "the rest": 1}, "shares_of_the_lowest_empty_state_percent": {"Pu 5f": 89, "Br 4p": 10, "the rest": 1}, "other_spins_edge_below_the_valence_band_top_eV": 0.0, "other_spins_edge_above_the_conduction_band_bottom_eV": 1.26, "top_and_bottom_have_opposite_spins": true}, "ground_state": {"method": "r²SCAN+U", "program": "dft", "energy_above_hull_meV_per_atom": 81, "magnetic_order": "ferromagnetic", "kind_of_order_is_decided_in_this_method": false}, "notes_on_the_results": {"notes": ["Part of Pb 6p lies far down, among the s bands, which pull its lower mark down to −13.2 eV, and can pull its centre too, which comes out at −3.36 eV, so neither is given as a value.", "Part of Pu 6d lies far down, among the s bands, which pull its lower mark down to −14.2 eV, and can pull its centre too, which comes out at −4.66 eV, so neither is given as a value.", "The highest energy at which Rb 4p holds most of the states is −9.48 eV, and the next band begins 2.40 eV above that.", "The remaining notes are on the crystal's structure and ground state.", "The ground state's moments on plutonium are the spins alone, without the orbital moments that spin–orbit coupling brings. The real moments on plutonium, and their order, may be quite different, or they may vanish.", "The magnetic order is undecided, since the lowest states are too close to rank with confidence.", "The electrons with a U may settle in several states, and this is the lowest that a search found in this cell."]}, "run_times": {"this_property": ["r²SCAN+U single point with density of states (12 atoms, 80 k-points, 336-point k-mesh for the density of states, spin-polarised): 67 s on 16 vCPUs (AMD EPYC)."]}}